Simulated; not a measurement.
{"formula": "GdCuO2", "space_group": "P6_3/mmc", "property": "vacancy", "of": {"defect": "Cu vacancy", "charge": 0}, "method": {"name": "r²SCAN supercell, relaxed in a fixed cell", "program": "dft", "known_error": "In 25 pure metals the vacancy's energy was 0.3 eV from the measured one on average and up to 1.1 eV off, and five vacancies other than O's in compounds with a gap were 0.2 to 1.1 eV too low; no alloy or metallic compound was checked, and of magnetic compounds only two oxides, whose O vacancies were 0.3 and 0.9 eV too high."}, "notes": ["It is in an antiferromagnetic supercell of 128 atoms that repeats every 13.4 Å.", "Only the neutral defect was calculated, though in a crystal with a gap a charged one may cost less.", "The remaining notes are on the crystal's structure and ground state.", "r²SCAN binds monovalent Cu in oxides too weakly against divalent Cu and the metal, by about 0.1 eV for each Cu atom in our test against measurement. So it makes Cu₂O unstable against CuO and Cu, though the real one is stable.", "The gap in r²SCAN is typically 20 to 30% too narrow, by our tests.", "r²SCAN can choose the wrong magnetic order, or give one to a crystal that really has none."], "caution": "Some of these results are doubtful; see the notes after them.", "values": {"formation_energy_with_its_atom_put_in_its_element_eV": 1.68, "the_same_with_no_atom_moved_eV": 2.3, "element_as": "fcc Cu (space group Fm-3m)", "change_of_net_moment_muB": null}, "structure": {"cell": {"a": 3.612, "c": 11.329}, "sites": [["Gd", "2a", 0, 0, 0], ["Cu", "2c", "1/3", "2/3", 0.25], ["O", "4f", "1/3", "2/3", 0.0908]], "relaxed_in": "r²SCAN", "starting_structure": "a calculated one from the Open Quantum Materials Database"}, "ground_state": {"method": "r²SCAN", "program": "dft", "energy_above_hull_meV_per_atom": 21, "magnetic_order": "antiferromagnetic"}, "notes_on_the_results": {"notes": ["Relaxing moves the nearest atoms: 2 O by 0.12 Å outwards.", "It has a net moment of 0.56 μB. This cell's electrons don't divide between the spins in whole numbers, as a lone defect's would, so its moment is unsure. The crystal's gap in r²SCAN is 2.96 eV, and the vacancy leaves 1.0 holes in the valence band or near it. Electrons or holes crowd the band of so small a cell, and an estimate of that, 0.02 eV, has been taken off the energy.", "Many real oxides, nitrides and halides trap a hole on one or two anions beside a cation's vacancy, and a functional without exact exchange tends to spread it. So such a vacancy's empty levels may lie much deeper in the gap, and nothing here shows that it is a shallow acceptor.", "A learned potential (PET-OMat) gave DFT its first guess, and found no other low minimum by pushing the atoms around this vacancy.", "The crystal lies above a mixture that has elemental Cu, so Cu's chemical potential in it may be above the element's, which would raise the energy by as much."]}, "run_times": {"this_property": ["The learned potential PET-OMat, relaxations of a supercell with a vacancy (127 atoms, 1 defect position): 68 s on 16 vCPUs (Intel Xeon).", "r²SCAN relaxation in a fixed cell, 2 runs (4 k-points, spin-polarised): 3.6 min (127 atoms, 4 steps) and 4.8 min (128 atoms, 5 steps) on 16 vCPUs (AMD EPYC).", "r²SCAN single point, 4 runs (spin-polarised): from 28 s (32 atoms, 32 k-points) to 8.0 min (127 atoms, 2×2×2 k-mesh) on 16 vCPUs (AMD EPYC), summing to 15 min.", "r²SCAN single point (32 atoms, 16 k-points, spin-polarised): 46 s on 4 vCPUs (AMD EPYC).", "Together these used 6.5 vCPU-hours.", "Its runs, timed or not, include those on the perfect crystal, but not any shared ones behind its element's energy."]}}